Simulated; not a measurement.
{"formula": "PdCuIn4", "space_group": "I422", "property": "Bader charges", "method": {"name": "r²SCAN, with Bader's analysis of the density", "program": "our DFT code", "known_error": "In our tests on over 100 crystals, our DFT code's and VASP's mean charges of an element differed by 0.01 e in the median, and by about 0.3 e at most, in perchlorates, where our DFT code's match a calculation with all the electrons."}, "notes": ["A Bader charge is not an oxidation state: in a salt it's usually smaller, and in an alloy it also counts how the atoms share the space.", "Our own script averages the atoms' charges, and gives any maximum of the density on a bond between two like atoms of a non-metal or metalloid to those atoms.", "Electrons between the atoms, as in an electride, count as an atom's unless the density has a maximum there."], "values": {"mean_charges_e": {"Pd": -0.78, "Cu": -0.26, "In": 0.26}, "mean_basin_volumes_Å3": {"Pd": 19.4, "Cu": 15.0, "In": 21.2}}, "structure": {"cell": {"a": 6.669, "c": 5.371}, "sites": [["Pd", "2a", 0, 0, 0], ["Cu", "2b", 0, 0, 0.5], ["In", "8j", 0.1613, 0.6613, 0.25]], "relaxed_in": "r²SCAN", "starting_structure": "a calculated one from the Alexandria database"}, "ground_state": {"method": "r²SCAN", "program": "our DFT code", "energy_above_hull_meV_per_atom": 54, "magnetic_order": "none"}, "run_times": {"this_property": ["Our DFT code, r²SCAN single point with Bader charges (6 atoms, 9×9×9 k-mesh): 20 s on 4 vCPUs (AMD EPYC)."]}}